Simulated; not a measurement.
{"formula": "In3Zr3TiSe8", "space_group": "R-3m", "property": "relaxed structure and formation energy", "method": {"name": "r²SCAN+rVV10", "program": "dft"}, "notes": ["A learned potential took the relaxation's first steps, and DFT finished it. No distortion of lower symmetry was looked for, except any that an order of spins or orbitals brings, so the crystal may be unstable against one.", "The hull is built from a list of measured and predicted phases of these elements, in the same method. Most of those were relaxed by a learned potential and then loosely by DFT, which in a few left the potential's cell as it was.", "In our tests the cohesive energies of 22 transition metals missed by 0.4 eV per atom on average, and a compound carries its elements' errors in proportion.", "The states at the Fermi level are averaged over about 0.1 eV.", "A label such as Se1 counts that element's sites, in the structure's order.", "Our list of phases has no other structure of this formula, so none was compared.", "Without a U, r²SCAN+rVV10 can turn an insulating sulfide or selenide with moments into a metal, as r²SCAN did GaV₄S₈ in our tests, though most such metals had no gap in HSE06 either.", "r²SCAN+rVV10 can give a metal moments that are too large, or that the real one lacks, and can choose the wrong order."], "structure": {"cell": {"a": 7.489, "c": 23.472}, "sites": [["In", "9d", 0.5, 0, 0.5], ["Zr", "9e", 0.5, 0, 0], ["Ti", "3a", 0, 0, 0], ["Se", "6c", 0, 0, 0.2636], ["Se", "18h", 0.1639, 0.8361, 0.0681]], "relaxed_in": "r²SCAN+rVV10", "before_relaxation": {"source": "a calculated one from the Alexandria database", "space_group": "R-3m", "cell": {"a": 7.487, "c": 24.19}, "sites": [["In", "9d", 0.5, 0, 0.5], ["Zr", "9e", 0.5, 0, 0], ["Ti", "3a", 0, 0, 0], ["Se", "6c", 0, 0, 0.2644], ["Se", "18h", 0.1615, 0.8385, 0.0668]]}}, "values": {"formation_energy_eV_per_atom": -1.146, "energy_above_hull_meV_per_atom": 68, "cohesive_energy_eV_per_atom": 4.64, "band_gap_eV": 0.0, "states_at_fermi_level_per_eV_per_atom": 0.39, "unenhanced_sommerfeld_coefficient_mJ_per_K2_per_mol_of_atoms": 0.92, "density_g_per_cm3": 5.67, "volume_Å3_per_atom": 25.33, "magnetic_order": "antiferromagnetic", "kind_of_order_is_decided_in_this_method": true, "net_moment_μB_per_formula_unit": 0.0, "dimensions_of_bonding": 3, "is_polar": false, "nearest_neighbours_Å": {"Ti–Se": 2.66, "Zr–Se": 2.7, "In–Se": 3.14}, "neighbours": {"In": "6 Se (2 at 3.14 and 4 at 3.15 Å)", "Zr": "6 Se (4 at 2.70 and 2 at 2.71 Å) [ZrSe₆ octahedron]", "Ti": "6 Se at 2.66 Å [TiSe₆ octahedron]", "Se1": "3 Zr at 2.71 Å and 3 In at 3.14 Å", "Se2": "1 Ti at 2.66 Å, 2 Zr at 2.70 Å and 2 In at 3.15 Å"}, "shortest_distances_of_other_pairs_Å": {"In–In": 3.74, "Zr–Zr": 3.74, "Zr–Ti": 3.74}, "lowest_mixture_of_other_formulas": [{"formula": "ZrSe2", "space_group": "P-3m1", "share_of_atoms": 0.6, "formation_energy_eV_per_atom": -1.57, "structure_is_from": "the Materials Project"}, {"formula": "Ti2Se3", "space_group": "P-31c", "share_of_atoms": 0.167, "formation_energy_eV_per_atom": -1.372, "structure_is_from": "the Materials Project"}, {"formula": "In", "share_of_atoms": 0.167}, {"formula": "InSe", "space_group": "R3m", "share_of_atoms": 0.067, "formation_energy_eV_per_atom": -0.654, "structure_is_from": "the Materials Project"}], "energy_above_that_mixture_meV_per_atom": 68}, "notes_on_the_results": {"notes": ["Through its 6 Se, In shares edges with 4 In, 4 Zr and 2 Ti, and corners with 6 Zr. Through its 6 Se, Zr shares edges with 4 In, 4 Zr and 2 Ti, and corners with 6 In. Through its 6 Se, Ti shares edges with 6 In and 6 Zr.", "The formation energy is relative to fcc In, ω-Zr (lower in r²SCAN+rVV10 than its usual form), ω-Ti (lower in r²SCAN+rVV10 than its usual form) and trigonal Se."], "on_the_method": {"known_error": "On compounds with a large volume per atom in our tests, it missed measured formation enthalpies by 0.06 eV per atom and volumes by 1.7% on average. Its competing phases and elements may have used any of our builds. Put on one zero, their energies agreed within 0.13 meV per atom in nine of ten, but about one magnetic run in fifty ended in another state."}}, "run_times": {"relaxation_and_ground_state": ["The learned potential PET-MAD, first guess at the structure, which DFT may not use (15 atoms): 15 s on 4 vCPUs (AMD EPYC).", "r²SCAN+rVV10 single point (15 atoms, 25 k-points, spin-polarised): 65 s on 4 vCPUs (Intel Xeon).", "r²SCAN+rVV10 relaxation, 5 runs (spin-polarised): from 38 s (15 atoms, 100 k-points, 6 steps) to 5.8 min (30 atoms, 60 k-points, 7 steps) on 16 vCPUs (Intel Xeon), summing to 12 min.", "r²SCAN+rVV10 single point, 9 runs (light settings): from 7 s (15 atoms, 162 k-points) to 2.0 min (30 atoms, 100 k-points, spin-polarised) on 16 vCPUs (Intel Xeon), summing to 6.5 min.", "r²SCAN+rVV10 single point (15 atoms, 4×4×4 k-mesh, spin-polarised, light settings): 19 s on 4 vCPUs (Intel Xeon).", "r²SCAN+rVV10 single point with band energies (30 atoms, 160 k-points, bands at 115 k-points, spin-polarised): 2.2 min on 16 vCPUs (AMD EPYC).", "Together these used 5.5 vCPU-hours."]}}